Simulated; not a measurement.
{"formula": "ZrTaGa2", "space_group": "Pnma", "property": "Bader charges", "method": {"name": "r²SCAN, with Bader's analysis of the density", "program": "our DFT code", "known_error": "In our tests on over 100 crystals, our DFT code's and VASP's mean charges of an element differed by 0.01 e in the median, and by about 0.3 e at most, in perchlorates, where our DFT code's match a calculation with all the electrons."}, "notes": ["Sites are numbered by element in the order of the structure's list, and are given only where an element's atoms differ by 0.05 e or more.", "A Bader charge is not an oxidation state: in a salt it's usually smaller, and in an alloy it also counts how the atoms share the space.", "Our own script averages the atoms' charges, and gives any maximum of the density on a bond between two like atoms of a non-metal or metalloid to those atoms.", "Electrons between the atoms, as in an electride, count as an atom's unless the density has a maximum there.", "The values leave out spin–orbit coupling."], "values": {"mean_charges_e": {"Zr": 1.35, "Ta": 0.19, "Ga": -0.77}, "charges_of_unlike_sites_e": {"Ga1": -0.9, "Ga2": -0.64}, "mean_basin_volumes_Å3": {"Zr": 15.3, "Ta": 19.1, "Ga": 18.3}}, "structure": {"cell": {"a": 7.325, "b": 3.69, "c": 10.51}, "sites": [["Zr", "4c", 0.2285, 0.25, 0.1995], ["Ta", "4c", 0.4506, 0.25, 0.9061], ["Ga", "4c", 0.0703, 0.25, 0.843], ["Ga", "4c", 0.2951, 0.25, 0.4864]], "relaxed_in": "r²SCAN", "starting_structure": "a calculated one from the Alexandria database"}, "ground_state": {"method": "r²SCAN", "program": "our DFT code", "energy_above_hull_meV_per_atom": 94, "magnetic_order": "none"}, "run_times": {"this_property": ["Our DFT code, r²SCAN single point with Bader charges (16 atoms, 300 k-points): 32 s on 16 vCPUs (Intel Xeon)."]}}